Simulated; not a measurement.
{"formula": "Ni7ZnSb2As2", "space_group": "I4/mmm", "property": "Mössbauer parameters", "of": {"nucleus": "121Sb"}, "method": {"name": "r²SCAN", "program": "dft", "known_error": "In our tests its isomer shifts missed 16 measured ones by 0.5 mm/s on average, and its quadrupole couplings missed 83 measured ones of various elements, three of them Sb's, by 10% in the median."}, "notes": ["The parameters are for atoms at rest. Velocities are for the γ ray of 37.13 keV. The coupling is eQVzz, for the ground level's tabulated quadrupole moment Q of −543 mb (Stone, IAEA, INDC(NDS)-0833, 2021).", "The isomer shift is against InSb, from the density at the nucleus by a straight line that is fitted to the measured shifts of 16 sites. In our tests that line put InSb itself at +0.47 mm/s, and not at zero. How well it ranks similar crystals hasn't been tested.", "Spin–orbit coupling is left out, which can move the gradients at and beside Sb. In our tests it moved some heavy elements' by next to nothing, and Bi's in Bi₂Se₃ by over half."], "values": {"sites": {"Sb": {"isomer_shift_mm_per_s": -0.55, "quadrupole_coupling_mm_per_s": -1.75, "Vzz_1e21_V_per_m2": 3.99, "asymmetry": 0, "Vzz_axis": "along c (towards a neighbouring Ni)"}}}, "structure": {"cell": {"a": 3.591, "c": 28.158}, "sites": [["Ni", "2a", 0, 0, 0], ["Ni", "4e", 0, 0, 0.1955], ["Ni", "8g", 0, 0.5, 0.0621], ["Zn", "2b", 0, 0, 0.5], ["Sb", "4e", 0, 0, 0.2881], ["As", "4e", 0, 0, 0.113]], "relaxed_in": "r²SCAN", "starting_structure": "a calculated one from the Alexandria database"}, "ground_state": {"method": "r²SCAN", "program": "dft", "energy_above_hull_meV_per_atom": 90, "magnetic_order": "none"}, "notes_on_the_results": {"notes": ["By Löwdin's projections, Sb's valence shell holds 1.76 s and 3.35 p electrons, of which the p orbital along the axis of Vzz holds 1.09 electrons, and the two across it 1.13 each on average. These counts move charge from anions to cations, so they compare only between sites with like neighbours, and to about 0.03 electron. In our tests an imbalance of under 0.2 electron followed the gradient poorly. In a few test crystals an s electron was worth about −19 mm/s of shift, and a p electron +1."]}, "run_times": {"this_property": ["r²SCAN single point with electric field gradients (12 atoms, 1,323 k-points): 14 s on 16 vCPUs (AMD EPYC).", "r²SCAN single point with electric field gradients (12 atoms, 484 k-points): 49 s on 4 vCPUs (Intel Xeon).", "r²SCAN single point (12 atoms, 484 k-points): 91 s on 4 vCPUs (Intel Xeon).", "Together these used 13 vCPU-minutes."]}}